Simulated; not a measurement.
{"formula": "TlS2AtO8", "space_group": "C2/m", "property": "spin–orbit splittings at the band edges", "method": {"name": "r²SCAN with spin–orbit coupling", "program": "dft", "known_error": "In our tests on 11 semiconductors with no atom heavier than tellurium, r²SCAN's split-off energies were typically 5% under the measured ones (in Carrier and Wei, arXiv:cond-mat/0403409), while its gaps are usually too narrow, and its spin splittings have had only one test against measurement (Sakano et al., arXiv:1205.3005)."}, "notes": ["The bands, and so the gap, were made self-consistent with spin–orbit coupling, with no atom moved.", "The crystal has an inversion, which with time reversal keeps every level twofold, so no band's spins are split.", "Coordinates of k are in the reciprocal axes of the conventional cell.", "The remaining notes are on the crystal's structure and ground state.", "Nearly all the compounds of At from which the hull is built are copies of like elements' compounds, so a missing competing phase is likelier than usual.", "Spin–orbit coupling, left out unless a result names it, is strong in At. In our r²SCAN tests it raised four astatides' formation energies by 0.2 eV per At atom, lowered KAtF₄'s by as much, and narrowed the astatides' gaps by up to 0.9 eV.", "The gap in r²SCAN is typically 20 to 30% too narrow, by our tests."], "values": {"r²SCAN_gap_without_the_coupling_eV": 3.01, "r²SCAN_gap_with_the_coupling_eV": 2.96, "valence_top_at": "zone-boundary point k = (0.5, 0.5, −0.5)", "conduction_bottom_at": "zone-boundary point k = (1, 0, 0)", "valence_spin_splitting_meV": 0, "valence_spin_splitting_coefficient_α_eV_Å": 0, "conduction_spin_splitting_meV": 0, "conduction_spin_splitting_coefficient_α_eV_Å": 0}, "structure": {"cell": {"a": 10.304, "b": 5.31, "c": 8.848, "beta": 118.84}, "sites": [["Tl", "2a", 0, 0, 0], ["S", "4i", 0.408, 0, 0.2363], ["At", "2c", 0, 0, 0.5], ["O", "4i", 0.2937, 0, 0.2862], ["O", "4i", 0.3624, 0, 0.0543], ["O", "8j", 0.012, 0.2737, 0.3182]], "relaxed_in": "r²SCAN", "starting_structure": "a guess, made by putting other elements into another crystal's structure, with its cell estimated from like compounds, by learned potentials and a fit to DFT's volumes"}, "ground_state": {"method": "r²SCAN", "program": "dft", "energy_above_hull_meV_per_atom": 0, "magnetic_order": "none"}, "notes_on_the_results": {"notes": ["Without the coupling, neither edge is a threefold level that lies clear of the other bands, so no split-off energy is given."]}, "run_times": {"this_property": ["r²SCAN+SOC single point with band energies (12 atoms, 48 k-points, with a search for the band edges over many further k-points): 3.0 min on 16 vCPUs (Intel Xeon)."]}}